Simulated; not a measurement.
{"formula": "C10H12IN5O3", "space_group": "P2_1", "property": "effective masses", "method": {"name": "r²SCAN+rVV10 without spin–orbit coupling or phonons, as the bare bands' conductivity masses, averaged over each edge's carriers at 300 K", "program": "The DFT code and BoltzTraP2 26.3.1"}, "notes": ["A carrier's mass is the harmonic mean over directions.", "The distance to the next band is the least at one k-point, among the states within 0.1 eV of the edge.", "A density-of-states mass gives the effective density of states at 300 K, and can lie under the conductivity mass where a band isn't parabolic.", "Spin–orbit coupling on its heavy atoms can change the masses markedly.", "Values are capped at 50 mₑ. A heavier mass is only rough, and the interpolation's noise can make it far too light.", "Coordinates of k are in the reciprocal axes of the conventional cell.", "The remaining notes are on the crystal's structure and ground state.", "In a crystal of molecules, the gap in r²SCAN+rVV10 was typically 35 to 45% narrower than by G₀W₀ in our tests."], "caution": "Some of these results are doubtful; see the notes after them.", "values": {"electron_mass_mₑ": 19, "electron_masses_by_direction_mₑ": {"at 2° from c": 12, "along b": 14, "at 2° from the normal to the bc plane": "over 50"}, "electron_density_of_states_mass_mₑ": 16, "effective_density_of_conduction_states_at_300_K_per_cm3": 1.5e+21, "conduction_bottom_at": "near k = (0, 0.28, 0.5)", "distance_to_the_next_conduction_band_eV": 0.0, "hole_mass_mₑ": 5.5, "hole_masses_by_direction_mₑ": {"along b": 3.7, "along c": 3.7, "normal to the bc plane": "over 50"}, "hole_density_of_states_mass_mₑ": 6.1, "effective_density_of_valence_states_at_300_K_per_cm3": 3.8e+20, "valence_top_at": "zone-boundary point k = (0, 0, 0.5)", "distance_to_the_next_valence_band_eV": 0.03}, "structure": {"cell": {"a": 9.127, "b": 7.032, "c": 9.678, "beta": 110.14}, "sites": [["C", "2a", 0.0213, 0, 0.1892], ["C", "2a", 0.0274, 0.5664, 0.3086], ["C", "2a", 0.1157, 0.0613, 0.3447], ["C", "2a", 0.1392, 0.7246, 0.307], ["C", "2a", 0.1595, 0.873, 0.4296], ["C", "2a", 0.2651, 0.4453, 0.9538], ["C", "2a", 0.3413, 0.4376, 0.7592], ["C", "2a", 0.3985, 0.4237, 0.9146], ["C", "2a", 0.4052, 0.4187, 0.1906], ["C", "2a", 0.456, 0.9097, 0.9694], ["H", "2a", 0.0254, 0.096, 0.1022], ["H", "2a", 0.0542, 0.1595, 0.3921], ["H", "2a", 0.0855, 0.1248, 0.6955], ["H", "2a", 0.0784, 0.4919, 0.4143], ["H", "2a", 0.0794, 0.8417, 0.4886], ["H", "2a", 0.0883, 0.4404, 0.1532], ["H", "2a", 0.2224, 0.129, 0.3425], ["H", "2a", 0.2527, 0.663, 0.3188], ["H", "2a", 0.2148, 0.9006, 0.9078], ["H", "2a", 0.3228, 0.8878, 0.6319], ["H", "2a", 0.3161, 0.8973, 0.0942], ["H", "2a", 0.4121, 0.4109, 0.3047], ["O", "2a", -0.001, 0.4394, 0.1884], ["O", "2a", 0.0887, 0.8256, 0.1687], ["O", "2a", 0.315, 0.8714, 0.529], ["N", "2a", 0.1432, 0.4751, 0.8279], ["N", "2a", 0.1899, 0.4679, 0.7078], ["N", "2a", 0.2627, 0.4387, 0.0918], ["N", "2a", 0.32, 0.901, 0.9912], ["N", "2a", 0.4576, 0.9076, 0.8302], ["I", "2a", 0.4686, 0.4101, 0.6201]], "relaxed_in": "r²SCAN+rVV10", "starting_structure": "a measured one from the Crystallography Open Database"}, "ground_state": {"method": "r²SCAN+rVV10", "program": "dft", "energy_above_hull_meV_per_atom": 267, "magnetic_order": "none"}, "notes_on_the_results": {"notes": ["The conduction band comes within 0.02 eV of its bottom at the zone-boundary point k = (0, 0, 0.5) too.", "Electrons, whose edge lies at a point near k = (0, 0.28, 0.5): 12.1 mₑ at 2° from c, 14.5 along b and 98 at 2° from the normal to the bc plane, with a harmonic mean of 18.5. Their band comes within 0.02 eV of that edge at the zone-boundary point k = (0, 0, 0.5), where the gap counts as direct. Their density-of-states mass, with all bands and valleys, is 15.6 mₑ. At the edge's own wavevector, the next band lies 0.08 eV higher. Among the states within 0.1 eV of the edge, that vertical distance falls to zero.", "Holes, whose edge lies at the zone-boundary point k = (0, 0, 0.5): 3.68 mₑ along b, 3.73 along c and 110 normal to the bc plane, with a harmonic mean of 5.47. Their density-of-states mass, with all bands and valleys, is 6.12 mₑ. At the edge's own wavevector, the next band lies 0.29 eV lower. Among the states within 0.1 eV of the edge, that vertical distance falls to about 0.03 eV.", "A check of the slopes at some points suggests that the interpolation makes the electrons about 7% too light.", "The remaining notes are on the crystal's structure and ground state.", "Its volume ends 6% smaller than in the measured structure from which it began. The calculation leaves out thermal and zero-point expansion."], "on_the_method": {"known_error": "We have no test on crystals of molecules or on bands as narrow as its electrons' and holes', whose masses depend strongly on the functional, and whose real carriers often hop as small polarons."}}, "run_times": {"this_property": ["r²SCAN+rVV10 single point with band energies, 6 runs (62 atoms, 24 k-points): from 20 s (bands at 1 k-point) to 3.6 min (bands at 320 k-points) on 16 vCPUs (Intel Xeon), summing to 10 min.", "BoltzTraP2, band interpolation and Boltzmann transport (62 atoms, 5 bands, 333 irreducible k-points): 3 s on 4 vCPUs (Intel Xeon).", "Together these used 2.8 vCPU-hours."]}}